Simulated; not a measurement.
{"formula": "PdAsSe3", "space_group": "P2_1/m", "property": "relaxed structure and formation energy", "method": {"name": "r²SCAN+rVV10", "program": "dft", "known_error": "On layered crystals in our tests, it missed measured formation enthalpies by 0.08 eV per atom and volumes by 1.9% on average. Its competing phases and elements may have used any of our builds. Put on one zero, their energies agreed within 0.13 meV per atom in nine of ten, but about one magnetic run in fifty ended in another state."}, "notes": ["A learned potential took the relaxation's first steps, and DFT finished it. No distortion of lower symmetry was looked for, except any that an order of spins or orbitals brings, so the crystal may be unstable against one.", "The hull is built from a list of measured and predicted phases of these elements, in the same method. Most of those were relaxed by a learned potential and then loosely by DFT, which in a few left the potential's cell as it was.", "In our tests the cohesive energies of 22 transition metals missed by 0.4 eV per atom on average, and a compound carries its elements' errors in proportion.", "The states at the Fermi level are averaged over about 0.1 eV.", "A label such as Se1 counts that element's sites, in the structure's order.", "The formation energy is relative to fcc Pd (ferromagnetic in r²SCAN+rVV10, unlike the real metal; the moments lower that metal by about 10 meV per Pd atom), grey As and trigonal Se.", "Our list of phases has no other structure of this formula, so none was compared."], "structure": {"cell": {"a": 6.365, "b": 3.724, "c": 9.075, "beta": 90.53}, "sites": [["Pd", "2e", 0.0835, 0.25, 0.3217], ["As", "2e", 0.411, 0.25, 0.6976], ["Se", "2e", 0.0867, 0.25, 0.8344], ["Se", "2e", 0.4041, 0.25, 0.158], ["Se", "2e", 0.7816, 0.25, 0.501]], "relaxed_in": "r²SCAN+rVV10", "before_relaxation": {"source": "a calculated one from the Alexandria database", "space_group": "P2_1/m", "cell": {"a": 6.46, "b": 3.795, "c": 9.429, "beta": 91.92}, "sites": [["Pd", "2e", 0.0801, 0.25, 0.3254], ["As", "2e", 0.416, 0.25, 0.693], ["Se", "2e", 0.0926, 0.25, 0.8227], ["Se", "2e", 0.3962, 0.25, 0.1682], ["Se", "2e", 0.7861, 0.25, 0.5017]]}}, "values": {"formation_energy_eV_per_atom": -0.187, "energy_above_hull_meV_per_atom": 70, "cohesive_energy_eV_per_atom": 3.31, "band_gap_eV": 0.0, "states_at_fermi_level_per_eV_per_atom": 0.75, "unenhanced_sommerfeld_coefficient_mJ_per_K2_per_mol_of_atoms": 1.76, "density_g_per_cm3": 6.46, "volume_Å3_per_atom": 21.51, "magnetic_order": "none", "dimensions_of_bonding": 2, "is_polar": false, "nearest_neighbours_Å": {"As–Se": 2.42, "Pd–Se": 2.53}, "neighbours": {"Pd": "6 Se at 2.53 to 2.60 Å [PdSe₆ octahedron, angles 81 to 96°]", "As": "6 Se at 2.42 to 2.97 Å", "Se1": "1 As at 2.42 Å and 2 Pd at 2.57 Å", "Se2": "1 Pd at 2.54 Å and 2 As at 2.56 Å", "Se3": "3 Pd (1 at 2.53 and 2 at 2.60 Å) and 3 As (2 at 2.86 and 1 at 2.97 Å)"}, "shortest_distances_of_other_pairs_Å": {"Pd–Pd": 3.72}, "lowest_mixture_of_other_formulas": [{"formula": "PdSe2", "space_group": "P-3m1", "share_of_atoms": 0.48, "formation_energy_eV_per_atom": -0.323, "structure_is_by_analogy": true}, {"formula": "As2Se3", "space_group": "P2_1/c", "share_of_atoms": 0.4, "formation_energy_eV_per_atom": -0.137, "structure_is_from": "the Materials Project"}, {"formula": "PdAsSe", "space_group": "P2_13", "share_of_atoms": 0.12, "formation_energy_eV_per_atom": -0.396, "structure_is_from": "the Materials Project"}], "energy_above_that_mixture_meV_per_atom": 70}, "notes_on_the_results": {"notes": ["Through its 6 Se, Pd shares edges with 4 Pd and 5 As, and corners with 3 As. Through its 6 Se, As shares edges with 5 Pd and 4 As, and corners with 3 Pd.", "The strongest bonds, judged by their lengths, form layers, and the shortest contact between those is Se–Se at 3.55 Å.", "The PdSe₂ in the mixture lies 9 meV per atom below a measured form, which is in space group Pbca (COD 1539273).", "No lower state came from starting with parallel or opposed spins. The first, coarse run had moments, which died in the relaxation."]}, "run_times": {"relaxation_and_ground_state": ["The learned potential PET-MAD, first guess at the structure, which DFT may not use (10 atoms): 10 s on 4 vCPUs (AMD EPYC).", "r²SCAN+rVV10 single point, 4 runs (10 atoms): from 8 s (168 k-points, light settings) to 11 s (144 k-points, light settings) on 4 vCPUs (AMD EPYC), summing to 37 s.", "r²SCAN+rVV10 single point, 8 runs (spin-polarised, light settings): from 11 s (10 atoms, 144 k-points) to 41 s (20 atoms, 72 k-points) on 16 vCPUs (Intel Xeon), summing to 3.4 min.", "r²SCAN+rVV10 relaxation, 3 runs (10 atoms): from 28 s (440 k-points, 6 steps) to 94 s (168 k-points, spin-polarised, 11 steps) on 16 vCPUs, summing to 2.7 min.", "r²SCAN+rVV10 single point with band energies (10 atoms, 216 k-points, bands at 276 k-points): 24 s on 16 vCPUs (Intel Xeon).", "Together these used 1.8 vCPU-hours."]}}